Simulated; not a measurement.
{"formula": "C14H30CoN2O16", "space_group": "P-1", "property": "surface energy and band edges", "of": {"face": "(1 0 -1)", "terminations": ["O, with H at 0.87 Å, 2 H at 1.02 Å, CHO2 at 1.17 Å, H3O at 1.43 Å, O at 1.64 Å, O at 1.73 Å, C2H2 (out of C2H3O) at 2.00 Å, CH at 2.28 Å, half a plane of H at 2.49 Å and 2 C at 2.67 Å beneath it as cut", "half a plane of H, with HO (out of C2H3O) at 0.48 Å, O at 1.74 Å, Co at 2.09 Å, H at 2.61 Å, 2 H at 2.76 Å, CHO2 at 2.91 Å, H3O at 3.17 Å, O at 3.38 Å, O at 3.48 Å, C2H3O at 3.73 Å, CH at 4.02 Å, 2 H at 4.21 Å and 2 C at 4.41 Å beneath it as cut"]}, "method": {"name": "r²SCAN+U+rVV10 (U = 2.3 eV on Co) on a slab", "program": "dft"}, "notes": ["The cut isn't flat, but goes round some atoms.", "The cut breaks 2.3 Co–O (2.10 to 2.13 Å) bonds per nm², besides 7.0 H···O (1.68 to 2.20 Å) hydrogen bonds, for the two new faces together.", "The slab's two sides differ, so its energy and stress are their means, and any pair of numbers is in the order of the terminations.", "With a U, the d or f electrons at a face may have several states, and no other was sought.", "The slab is bare and stoichiometric. A learned potential (PET-OMat) chose its cut.", "The remaining notes are on the crystal's structure and ground state.", "In our tests on oxides, the gap in r²SCAN with a U missed measured ones by 0.5 eV on average, and was about as often too wide as too narrow.", "r²SCAN+U+rVV10 can choose the wrong magnetic order, or give one to a crystal that really has none."], "caution": "Some of these results are doubtful; see the notes after them.", "values": {"mean_surface_energy_J_per_m2": null, "ionisation_energy_eV": null, "electron_affinity_eV": null}, "structure": {"cell": {"a": 6.631, "b": 8.567, "c": 9.851, "alpha": 103.53, "beta": 100.2, "gamma": 105.62}, "sites": [["N", "2i", 0.1739, 0.0521, 0.6289], ["H", "2i", -0.0082, 0.1915, 0.7241], ["H", "2i", -0.0126, 0.4636, 0.8991], ["H", "2i", 0.0806, 0.251, 0.5796], ["H", "2i", 0.1266, 0.9638, 0.6829], ["H", "2i", 0.2054, 0.2801, 0.9508], ["H", "2i", 0.2899, 0.8525, 0.0027], ["H", "2i", 0.219, 0.5483, 0.8875], ["H", "2i", 0.2714, 0.0786, 0.4425], ["H", "2i", 0.3148, 0.9056, 0.4978], ["H", "2i", 0.3524, 0.9946, 0.1574], ["H", "2i", 0.3299, 0.7651, 0.1964], ["H", "2i", 0.3264, 0.1384, 0.6897], ["H", "2i", 0.382, 0.5701, 0.4906], ["H", "2i", 0.3661, 0.6122, 0.2497], ["H", "2i", 0.3779, 0.2117, 0.0218], ["Co", "1a", 0, 0, 0], ["C", "2i", 0.0125, 0.1429, 0.6172], ["C", "2i", 0.055, 0.4152, 0.3795], ["C", "2i", 0.1249, 0.3201, 0.2576], ["C", "2i", 0.1627, 0.6235, 0.6162], ["C", "2i", 0.2008, 0.9745, 0.4839], ["C", "2i", 0.2141, 0.5396, 0.4949], ["C", "2i", 0.3452, 0.7503, 0.7392], ["O", "2i", 0.0228, 0.161, 0.2067], ["O", "2i", 0.1293, 0.451, 0.9108], ["O", "2i", 0.2318, 0.8976, 0.0828], ["O", "2i", 0.2408, 0.1752, 0.9472], ["O", "2i", 0.2772, 0.4002, 0.2171], ["O", "2i", 0.3599, 0.7311, 0.864], ["O", "2i", 0.4127, 0.7373, 0.2735], ["O", "2i", 0.4742, 0.8654, 0.7093]], "relaxed_in": "r²SCAN+U+rVV10 (U = 2.3 eV on Co)", "starting_structure": "a measured one from the Crystallography Open Database", "slab": {"atoms": 189, "thickness_A": 17.6, "surface_cell": {"a": 8.57, "b": 11.01, "gamma": 66.0}}}, "ground_state": {"method": "r²SCAN+U+rVV10", "program": "dft", "energy_above_hull_meV_per_atom": 98, "magnetic_order": "ferromagnetic", "kind_of_order_is_decided_in_this_method": false}, "notes_on_the_results": {"notes": ["Those differ slightly, which adds to the error of any difference between the runs, and can by itself fail a check.", "As cut, the slab has an electric field inside, from a polar cut or from charge that passes between its sides, and it wasn't relaxed. Another termination of this face needn't have one. Such a field tilts a slab's levels, and makes its energy depend on its thickness. So its figures are unreliable, and none is given as a value.", "The remaining notes are on the crystal's structure and ground state.", "Its volume ends 5% smaller and its cell's b ends 6% shorter than in the measured structure from which it began. The calculation leaves out thermal and zero-point expansion.", "The lowest calculated mixture of competing phases rests on the fitted energy of Co, with which that metal's compounds are usually off by 0.1 eV for each of its atoms, and seldom by over 0.3. Alloys and other metal-rich compounds of Co are left out in r²SCAN+U+rVV10, and one of them might lower the mixture.", "The magnetic order is undecided, since the lowest states are too close to rank with confidence."], "on_the_method": {"known_error": "None applies, since it gives no value."}}, "run_times": {"this_property": ["The learned potential PET-OMat, first guess at the structure, which DFT may not use (63 atoms): 27 s on 4 vCPUs (AMD EPYC).", "The learned potential PET-OMat, screening and relaxations of candidate slabs, 8 runs: from 10 s (at most 96 atoms) to 43 min (at most 200 atoms, 12 faces) on 16 vCPUs (AMD EPYC), summing to 84 min.", "r²SCAN+U+rVV10 relaxation in a fixed cell, 3 runs (spin-polarised): from 2.0 min (126 atoms, 4 k-points, cell with vacuum, 8 steps) to 3.5 min (63 atoms, 36 k-points, 11 steps) on 16 vCPUs, summing to 8.2 min.", "r²SCAN+U+rVV10 single point, 17 runs (spin-polarised): from 20 s (63 atoms, 24 k-points) to 33 min (189 atoms, 35 k-points, cell with vacuum) on 16 vCPUs, summing to 2.0 h.", "r²SCAN+U+rVV10 single point, 3 runs (spin-polarised, cell with vacuum): from 20 min (189 atoms, 45 k-points) to 51 min (315 atoms, 25 k-points) on 32 vCPUs, summing to 1.9 h.", "r²SCAN+U+rVV10 single point with band energies, 3 runs (spin-polarised): from 15 s (63 atoms, 12 k-points, bands at 1 k-point) to 5.2 min (189 atoms, 9 k-points, bands at 17 k-points, cell with vacuum) on 16 vCPUs, summing to 5.7 min.", "HSE06 single point with band energies (63 atoms, 12 k-points, bands at 4 k-points, spin-polarised): 80 s on 16 vCPUs (AMD EPYC).", "HSE06 single point (126 atoms, 4 k-points, spin-polarised, cell with vacuum): 5.1 min on 16 vCPUs (AMD EPYC).", "r²SCAN+U+rVV10 single point, with its SCF unconverged (189 atoms, 6 k-points, spin-polarised, cell with vacuum): 42 min on 16 vCPUs (AMD EPYC).", "r²SCAN+U+rVV10 single point, with its SCF unconverged, 2 runs (189 atoms, 35 k-points, spin-polarised, cell with vacuum): 1.9 to 2.5 h each on 32 vCPUs (Intel Xeon).", "r²SCAN+U+rVV10 single point (189 atoms, 6 k-points, spin-polarised, cell with vacuum): 37 min on 32 vCPUs (AMD EPYC).", "r²SCAN+U+rVV10 single point, out of memory (189 atoms, 35 k-points, spin-polarised, cell with vacuum): 25 s on 32 vCPUs (AMD EPYC).", "Together these used 294 vCPU-hours.", "These runs were for 7 cuts of its faces together."]}}